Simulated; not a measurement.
{"formula": "RhAuBi6", "space_group": "C2/m", "property": "electric field gradients and quadrupole couplings", "method": {"name": "r²SCAN+rVV10", "program": "dft", "known_error": "These runs use's own PAW data, which differ from the ground state's."}, "notes": ["Spin–orbit coupling is left out, which can move the gradients at and beside Au and Bi. In our tests it moved some heavy elements' by next to nothing, and Bi's in Bi₂Se₃ by over half."], "caution": "Some of these results are doubtful; see the notes after them.", "values": {"sites": {"Rh": {"Vzz_1e21_V_per_m2": null}, "Au": {"Vzz_1e21_V_per_m2": 3.27, "asymmetry": 0.23, "isotope": "197Au", "quadrupole_coupling_size_MHz": 43.2, "highest_NQR_line_MHz": 21.8}, "Bi1": {"Vzz_1e21_V_per_m2": -9.49, "asymmetry": 0.81, "Vzz_axis": "towards a neighbouring Bi", "isotope": "209Bi", "quadrupole_coupling_size_MHz": 96.9, "highest_NQR_line_MHz": 15.2}, "Bi2": {"Vzz_1e21_V_per_m2": -41.5, "asymmetry": 0.7, "Vzz_axis": "along b", "isotope": "209Bi", "quadrupole_coupling_size_MHz": 423, "highest_NQR_line_MHz": 67.7}, "Bi3": {"Vzz_1e21_V_per_m2": -26.4, "asymmetry": 0.2, "Vzz_axis": "towards a neighbouring Rh", "isotope": "209Bi", "quadrupole_coupling_size_MHz": 270, "highest_NQR_line_MHz": 44.8}, "Bi4": {"Vzz_1e21_V_per_m2": -24.4, "asymmetry": 0.17, "Vzz_axis": "towards a neighbouring Rh", "isotope": "209Bi", "quadrupole_coupling_size_MHz": 249, "highest_NQR_line_MHz": 41.5}}}, "structure": {"cell": {"a": 13.9, "b": 9.834, "c": 9.889, "beta": 134.51}, "sites": [["Rh", "4e", 0.25, 0.25, 0], ["Au", "4f", 0.25, 0.25, 0.5], ["Bi", "4i", 0.1455, 0, 0.3007], ["Bi", "4i", 0.1742, 0, 0.0172], ["Bi", "8j", 0.0077, 0.3432, 0.8487], ["Bi", "8j", 0.156, 0.1598, 0.6654]], "relaxed_in": "r²SCAN+rVV10", "starting_structure": "a calculated one from the Alexandria database"}, "ground_state": {"method": "r²SCAN+rVV10", "program": "dft", "energy_above_hull_meV_per_atom": 52, "magnetic_order": "none"}, "notes_on_the_results": {"notes": ["The gradients are for atoms at rest. Vzz is the tensor's principal value of largest size. A coupling is the size of eQVzz/h, for the isotope's tabulated quadrupole moment Q (Stone, IAEA, INDC(NDS)-0833, 2021, and for Bi arXiv:2503.19488). A site's number counts its element's sites in the structure's order.", "In 10²¹ V/m², Vzz comes out as −0.73 (asymmetry 0.25) at Rh. That isn't given as a value, since it changes much with the k-points.", "At Bi1, a coarser mesh of k-points changes the gradient by 9%.", "By Löwdin's projections in the DFT code, Bi2's p orbital along the axis of Vzz holds 1.13 electrons, and the two across it 0.99 each on average; Bi3's p orbital along the axis of Vzz holds 1.10 electrons, and the two across it 1.03 each on average; Bi4's p orbital along the axis of Vzz holds 1.10 electrons, and the two across it 1.03 each on average. These counts move charge from anions to cations, so they compare only between sites with like neighbours, and to about 0.03 electron. In our tests an imbalance of under 0.2 electron followed the gradient poorly.", "The gradient at Au is less sure than the known error says. Those of linear gold(I) were 11 to 38% too small, and those of square-planar gold(III) up to 1.9 mm/s off, most of all where the measured one is near zero.", "At Au, a coarser mesh of k-points may change the gradient by up to a quarter, or by 0.04 × 10²¹ V/m² where it is small.", "Where the asymmetry is near 1, Vzz's sign and axis say little."]}, "run_times": {"this_property": ["r²SCAN+rVV10 single point with electric field gradients (16 atoms, 448 k-points): 1.8 min on 16 vCPUs (Intel Xeon).", "r²SCAN+rVV10 single point with electric field gradients on a coarser k-mesh as a check (16 atoms, 192 k-points): 2.0 min on 4 vCPUs (Intel Xeon).", "r²SCAN+rVV10 single point (16 atoms, 192 k-points): 56 s on 16 vCPUs (Intel Xeon).", "Together these used 51 vCPU-minutes."]}}